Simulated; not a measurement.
{"formula": "Y6PdZn5", "space_group": "Immm", "property": "surface energy and work function", "of": {"face": "(1 0 0)", "termination": "Y6PdZn5, with Y6PdZn5 at 2.51 Å beneath it as cut"}, "method": {"name": "r²SCAN on a slab", "program": "dft", "known_error": "In our r²SCAN tests, work functions were 0.2 eV too low on average and up to 0.7 (37 faces of 16 crystals), and five elements' mean surface energies within 21% of measurement; compounds' are untested."}, "notes": ["The surface stress is rough: in our test on one face of a metal, it went from 0.8 to 1.9 N/m with the mesh and the thickness.", "The cut breaks 18.7 Y–Zn (3.07 to 3.09 Å), 11.2 Y–Y (3.53 to 3.59 Å) and 3.7 Y–Pd (3.06 Å) bonds per nm², for the two new faces together.", "The slab is bare and stoichiometric. A learned potential (PET-OMat) chose its cut and starting positions, from which r²SCAN relaxed it. A reconstruction may have been missed, and no other thickness was tried."], "structure": {"cell": {"a": 5.023, "b": 7.09, "c": 15.081}, "sites": [["Y", "4g", 0, 0.2461, 0], ["Y", "8l", 0, 0.2522, 0.3352], ["Pd", "2b", 0, 0.5, 0.5], ["Zn", "2c", 0.5, 0.5, 0], ["Zn", "4i", 0, 0, 0.1725], ["Zn", "4j", 0.5, 0, 0.3319]], "relaxed_in": "r²SCAN", "starting_structure": "a calculated one from the Alexandria database", "slab": {"atoms": 60, "thickness_A": 12.6, "surface_cell": {"a": 7.09, "b": 15.08, "gamma": 90.0}}}, "values": {"surface_energy_J_per_m2": 1.16, "work_function_eV": 3.54, "tensile_surface_stress_averaged_over_directions_N_per_m": 1.1, "outer_atoms_move_out_from_slab_middle_A": {"Y": 0.01, "Pd": -0.45, "Zn": -0.08}}, "ground_state": {"method": "r²SCAN", "program": "dft", "energy_above_hull_meV_per_atom": 2, "magnetic_order": "none"}, "run_times": {"this_property": ["The learned potential PET-OMat, first guess at the structure, which DFT may not use (12 atoms): 6 s on 4 vCPUs (AMD EPYC).", "The learned potential PET-OMat, screening and relaxations of candidate slabs, 3 runs (at most 112 atoms): from 24 s (1 face) to 5.1 min (15 faces) on 16 vCPUs (AMD EPYC), summing to 6.6 min.", "r²SCAN relaxation in a fixed cell, 5 runs (cell with vacuum): from 33 s (24 atoms, 48 k-points, 5 steps) to 80 s (48 atoms, 24 k-points, 5 steps) on 16 vCPUs, summing to 4.9 min.", "r²SCAN single point, 9 runs: from 23 s (24 atoms, 88 k-points, cell with vacuum) to 94 s (24 atoms, 121 k-points, cell with vacuum) on 16 vCPUs, summing to 8.4 min.", "Together these used 5.3 vCPU-hours.", "These runs were for 5 cuts of its faces together."]}}